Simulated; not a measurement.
{"formula": "PtAs2", "space_group": "Pa-3", "property": "the elastic constants, and the bulk, shear and Young's moduli", "method": {"name": "small strains, starting from the crystal as relaxed in r²SCAN", "program": "VASP 6.6.1", "run_in": "r²SCAN", "as_run": ["VASP strained the relaxed crystal, in r²SCAN."], "in_general": "The cell is strained slightly along each independent direction, its atoms are relaxed, and the elastic constants are read from the stresses, in the ground state's own method and magnetic order. The moduli are Hill's means for a dense polycrystal at 0 K. They say how a perfect crystal gives at first, and nothing of when it yields or breaks. Our DFT code, VASP or ABINIT gives the forces and stresses, and our own scripts fit the constants to them. Outside our DFT code they also relax the atoms, and they correct VASP's stress for its cutoff."}, "notes": ["VASP strained the relaxed crystal, in r²SCAN."], "structure": {"cell": {"a": 6.009}, "sites": [["Pt", "4a", 0, 0, 0], ["As", "8c", 0.3839, 0.3839, 0.3839]], "relaxed_in": "r²SCAN", "starting_structure": "a measured one from the Crystallography Open Database"}, "values": {"bulk_modulus_in_GPa": 153, "shear_modulus_in_GPa": 100, "Young's_modulus_in_GPa": 246}, "notes_on_the_results": {"notes": ["Elastic constants in GPa (atoms relaxed under strains of about 1%): C₁₁ = 335, C₁₂ = 62.3, C₄₄ = 81.0.", "A polycrystal, by Hill's mean: bulk modulus 153 GPa, shear modulus 99.9 GPa, Young's modulus 246 GPa, Poisson's ratio 0.23."]}, "run_times": {"this_calculation": ["The learned potential PET-OMat, finite-difference Hessian to precondition DFT's relaxation, 2 runs (12 atoms): 13 s each on 4 vCPUs (AMD EPYC).", "VASP, r²SCAN relaxation in a fixed cell for the elastic constants, 2 runs (12 atoms, 250 k-points, 3 steps): 6.3 to 8.0 min each on 32 vCPUs.", "Together these used 7.7 vCPU-hours."]}}